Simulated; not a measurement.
{"formula": "Sr2Zn2O2SeS", "space_group": "P3m1", "property": "point defect", "of": {"defect": "F on S's site"}, "method": {"name": "r²SCAN supercell at one k-point, searched from several starting structures in PBEsol, corrected for its size, and set against HSE06's band edges", "program": "VASP 6.6.1, with our DFT code for the band edges and the permittivity, and pydefect 0.10.1 for the correction"}, "notes": ["Charges from +1 to −1 were calculated, in a supercell of 56 atoms whose images lie 10.5 Å apart. There, at one mean-value k-point, away from Γ, VASP relaxed eleven defect structures with PBEsol, and then, with r²SCAN, the best at each charge that the defect held. A relaxation stops, often at its first step in the second functional, once it is predicted to gain under 4 meV more in the first or 8 meV in the second, and that gain is counted. One that runs out of steps may have up to 50 meV left. The size correction (after Kumagai and Oba) uses a static permittivity of 9.2 to 10.9 by axis.", "The remaining notes are on the crystal's structure and ground state.", "The gap in r²SCAN is typically 20 to 30% too narrow, by our tests."], "caution": "Some of these results are doubtful; see the notes after them.", "values": {"host_band_gap_eV": 3.1, "stable_charges": [1, -1], "further_charges_may_be_stable": true, "transition_levels": [{"charges": "+1/-1", "above_valence_band_eV": 2.21, "below_conduction_band_eV": 0.89}], "formation_energy_with_fermi_level_at_valence_band_top_eV": {"+1": -0.13, "-1": 4.29}, "formation_energy_with_fermi_level_in_mid_gap_eV": 1.42, "growth_for_these_energies": {"favours_the_defect": "most", "chemical_potentials_from_elements_at_0_K_eV": {"F": -4.98, "S": -2.18}, "in_equilibrium_with": ["solid ZnO from the Materials Project", "solid SrZnOS from OQMD", "solid SrF₂ from the Materials Project", "solid Sr₄Zn₅₁ from the Materials Project", "solid SrZnO₂ from the Materials Project"]}}, "structure": {"cell": {"a": 3.968, "c": 11.684}, "sites": [["Sr", "1a", 0, 0, 0], ["Sr", "1b", "1/3", "2/3", 0.4887], ["Zn", "1c", "2/3", "1/3", 0.2643], ["Zn", "1c", "2/3", "1/3", 0.7754], ["O", "1c", "2/3", "1/3", 0.4257], ["O", "1c", "2/3", "1/3", 0.9369], ["Se", "1a", 0, 0, 0.6931], ["S", "1b", "1/3", "2/3", 0.1945]], "relaxed_in": "r²SCAN", "starting_structure": "a calculated one from the Open Quantum Materials Database"}, "ground_state": {"method": "r²SCAN", "program": "our DFT code", "energy_above_hull_meV_per_atom": 3, "magnetic_order": "none"}, "notes_on_the_results": {"notes": ["Aligned by the mean electrostatic potential, HSE06's valence-band top lies 0.39 eV below r²SCAN's, and its conduction-band bottom 0.18 eV above r²SCAN's, whose gap is 2.53 eV with the supercell's settings. Unless it is said below, a deep level stays put while those edges move, so its depth changes by that edge's shift.", "The level (+1/−1) takes more than one electron at once, but there the charge 0 lies 0.00 eV higher with its electron self-trapped (and its self-interaction taken out), so near that a negative U isn't shown.", "At a charge of +1, it has 1 Zn at 2.05 Å and 2 Sr at 2.64 Å, where S had 3 Zn at 2.43 Å and 4 Sr at 3.23 to 3.44 Å (of which 2 Sr are now 3.58 to 3.92 Å away and 2 Zn are now 3.54 Å away), and lies 0.8 Å off the site. At a charge of −1, it has 1 Zn at 2.01 Å and 2 Sr at 2.52 Å, where S had 3 Zn at 2.43 Å and 4 Sr at 3.23 to 3.44 Å (of which 2 Sr are now 3.68 to 4.26 Å away and 2 Zn are now 3.10 to 3.13 Å away), and lies 1.2 Å off the site, and 2 Zn atoms have moved 0.8 to 0.9 Å off their sites.", "These energies put the crystal 3 meV per atom above its competing phases of other formulas, which is within the functional's error, so it is taken as level with them, which narrows the chemical potentials' range or fixes them.", "The following capture's numbers are only for information, and aren't settled, since one of its two states is never stable. At a charge of 0 the defect can capture a hole from the valence-band top, which frees 2.21 eV. The atoms then move, by 6.0 amu^½ Å in mass-weighted distance, and give 1.24 eV to phonons, so the emission peaks at 0.97 eV. Of that relaxation, 0.26 eV is the correction for the cell's size, mostly for the ions' polarisation beyond it. The motion and its forces are only those within the cell. By the forces that set off that motion, the phonons' mean energy is 30 meV, and so the Huang–Rhys factor is 41. That makes the band 0.46 eV wide at half its height in the cold, and 0.63 eV at 300 K. The two states' parabolas cross 0.19 eV up, which is the classical barrier to capture without light. Any error in HSE06's gap passes into these energies. This capture is at the level (+1/0), 2.21 eV above the valence-band top and 0.89 eV below the conduction-band bottom. That isn't among the levels above, since the state at a charge of 0 misses being stable by 0.00 eV where it comes nearest. In that state the electron traps itself. 42% of its orbital is on one Zn, with 12% on one O and 18% in all on two S nearby. The Zn's bond to O, of 1.85 Å, lengthens by 0.05 Å, and its 2 bonds to S, of 2.30 Å, lengthen by between 0.21 and 0.28 Å. The Zn moves 0.66 Å relative to those neighbours.", "With the Fermi level at the valence-band top, the formation energy is 2.08 eV at a charge of 0. By these runs that charge is never stable.", "F₂ and O₂ are taken as no richer than at 1000 K and 1 bar, and all else is at 0 K. With the Fermi level less than 0.13 eV above the valence-band top its energy is below zero, so it would form until it had pushed the Fermi level back.", "Only the nearest neighbours are listed, so longer bonds may be left out. HSE06 often makes so wide a gap too narrow, by a few tenths of an eV or, in the widest, by over 2 eV, so levels may lie further from one edge or both than is given, and one just inside the true gap may be missed. The edges' error also passes into the formation energies of charged states, and of those with a shallow or localised carrier."], "on_the_method": {"known_error": "Twenty donors' levels were 0.15 eV from measured ones on average, but the seven deeper than 0.1 eV were 0.4 off and the worst 1.4; formation energies were 0.5 eV off for Schottky and Frenkel pairs, nearly all in halides, and a like calculation of neutral oxygen vacancies was 0.8 eV off."}}, "run_times": {"this_property": ["Our DFT code, r²SCAN single point (8 atoms, 72 k-points): 7 s on 4 vCPUs (AMD EPYC).", "Our DFT code, HSE06 single point (8 atoms, 72 k-points): 36 s on 16 vCPUs (AMD EPYC).", "Our DFT code, r²SCAN single point with band energies (8 atoms, 144 k-points, bands at 4 k-points): 7 s on 4 vCPUs (AMD EPYC).", "Our DFT code, r²SCAN DFPT Γ-point phonons, permittivity and Born charges with their ground state (8 atoms, 144 k-points, further k-points of its own for the field's response): 40 s on 16 vCPUs (AMD EPYC).", "pydefect, finite-size charge corrections, 19 runs: 2 to 3 s each on 4 vCPUs (AMD EPYC), summing to 42 s.", "Its runs, timed or not, include those on the perfect crystal, and any on an element, but not those behind its hull of competing phases."]}}